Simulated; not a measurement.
{"formula": "Ag13Al3", "space_group": "Amm2", "property": "orbital make-up of the electronic states", "method": {"name": "r²SCAN, with Löwdin's projections of the states", "program": "our DFT code", "known_error": "In our tests on 61 crystals, our DFT code and VASP agreed within 0.05 eV on a centre and 1 point on a share nine times in ten, but another choice of orbitals often changes a share by 10 to 60% of itself, and typically moves a centre by 0.1 eV, or by 0.3 for an early metal's d and 0.7 for a metal's p."}, "notes": ["Our DFT code projects the states on free atoms' orbitals, made orthogonal by Löwdin's method, and our own script averages over energy, so counts and shares are approximate.", "A shell's centre is the mean energy of the middle 80% of its filled states, over all its element's atoms, and its marks are the means around their 10% and 90% points. Its count includes its share of the bonds, so a formally empty shell has one too.", "Energies are from the Fermi level, and states are counted down to −12 eV, or −17 for Al 3p. A shell may have gaps between its marks, so its centre is a mean and needn't be a level. Weight in a distant band can pull a mark far out, and the centre too.", "Densities of states are of both spins, and are converged to about 5%, except beside narrow peaks and in dips. Those at the Fermi level are averaged over about 0.1 eV, so beside a steep edge they take in its tail."], "caution": "Some of these results are doubtful; see the notes after them.", "structure": {"cell": {"a": 8.147, "b": 8.075, "c": 8.196}, "sites": [["Ag", "2a", 0, 0, 0], ["Ag", "2a", 0, 0, 0.4935], ["Ag", "2b", 0.5, 0, 0.4934], ["Ag", "4c", 0.2543, 0, 0.7453], ["Ag", "4d", 0, 0.2476, 0.2462], ["Ag", "4e", 0.5, 0.2376, 0.2422], ["Ag", "8f", 0.2536, 0.2447, 0.996], ["Al", "2b", 0.5, 0, 0.9875], ["Al", "4c", 0.2463, 0, 0.2493]], "relaxed_in": "r²SCAN", "starting_structure": "a calculated one from the Alexandria database"}, "values": {"filled_shells": {"Ag 4d": {"electrons_per_atom": 9.8, "centre_eV": -5.11, "lower_mark_eV": -6.5, "upper_mark_eV": -3.7}, "Al 3p": {"electrons_per_atom": 2.6, "centre_eV": -3.56, "lower_mark_eV": -6.9, "upper_mark_eV": -0.5}}, "states_at_the_fermi_level_per_eV_per_atom": 0.29, "mean_states_per_eV_per_atom_in_ranges_from_the_fermi_level": {"−1.5 to 0 eV": 0.28, "−0.3 to 0 eV": 0.27, "0 to 0.3 eV": 0.25, "0 to 1.5 eV": 0.25}, "shares_at_the_fermi_level_percent": {"Al 3p": 33, "Ag 4d": 14, "the rest": 53}, "states_at_the_fermi_level_per_eV_per_atom_of_its_element": {"Ag 4d": 0.05, "Al 3p": 0.51}}, "ground_state": {"method": "r²SCAN", "program": "our DFT code", "energy_above_hull_meV_per_atom": 35, "magnetic_order": "none"}, "notes_on_the_results": {"notes": ["Within 1.5 eV of the Fermi level the density of states, per eV and atom and averaged over about 0.1 eV, is highest (0.31) at −0.80 eV. Within 1.5 eV of the Fermi level it is lowest (0.22) at +1.40 eV.", "The rest of the states lies in shells that aren't named, such as most elements' outer s, or in no orbital, as between the atoms. At the Fermi level it is so large that the named shells are a poor description. Most metals' empty p shells aren't projected on, so their neighbours' counts and shares take in part of that weight."]}, "run_times": {"this_property": ["Our DFT code, r²SCAN single point with density of states (16 atoms, 180 k-points, 1,152-point k-mesh for the density of states): 67 s on 16 vCPUs (AMD EPYC)."]}}